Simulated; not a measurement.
{"formula": "Sr2ZnTe3", "space_group": "Pnma", "property": "orbital make-up of the electronic states", "method": {"name": "r²SCAN+rVV10, with Löwdin's projections of the states", "program": "our DFT code", "known_error": "In our tests on 61 crystals, our DFT code and VASP agreed within 0.05 eV on a centre and 1 point on a share nine times in ten, but another choice of orbitals often changes a share by 10 to 60% of itself, and typically moves a centre by 0.1 eV, or by 0.3 for an early metal's d and 0.7 for a metal's p."}, "notes": ["Our DFT code projects the states on free atoms' orbitals, made orthogonal by Löwdin's method, and our own script averages over energy, so counts and shares are approximate.", "A shell's centre is the mean energy of the middle 80% of its filled states, over all its element's atoms, and its marks are the means around their 10% and 90% points. Its count includes its share of the bonds, so a formally empty shell has one too.", "In our tests against measurement (in arXiv:1505.05245 and arXiv:2007.11150), r²SCAN put the d states of Zn and Cd 1.6 to 3.2 eV too high.", "Energies are from the valence-band top, and states are counted down to −17 eV. A shell may have gaps between its marks, so its centre is a mean and needn't be a level. Weight in a distant band can pull a mark far out, and the centre too.", "The shares of the highest filled and the lowest empty state are means over any states that are degenerate with them. Those within 0.3 eV can differ, since a flatter band nearby can outweigh that state.", "The empty d shell of Sr is projected on for the shares, and not for the counts.", "The d shell of Sr is wide enough to take in part of the neighbours' states, so its weight in the filled states can be too high.", "These states are calculated without spin–orbit coupling, which would split Te 5p.", "The remaining notes are on the crystal's structure and ground state.", "The gap in r²SCAN+rVV10 is typically 20 to 30% too narrow, by our tests.", "With spin–orbit coupling a gap in r²SCAN+rVV10 is usually too narrow, so it needn't be nearer the real one than the gap without."], "caution": "Some of these results are doubtful; see the notes after them.", "structure": {"cell": {"a": 9.465, "b": 4.485, "c": 18.322}, "sites": [["Sr", "4c", 0.0751, 0.25, 0.2132], ["Sr", "4c", 0.2523, 0.25, 0.9608], ["Zn", "4c", 0.1364, 0.25, 0.6366], ["Te", "4c", 0.005, 0.25, 0.4005], ["Te", "4c", 0.1905, 0.25, 0.7781], ["Te", "4c", 0.3823, 0.25, 0.5702]], "relaxed_in": "r²SCAN+rVV10", "starting_structure": "a calculated one from the Alexandria database"}, "values": {"filled_shells": {"Zn 3d": {"electrons_per_atom": 10.0, "centre_eV": -6.87, "lower_mark_eV": -7.0, "upper_mark_eV": -6.8}, "Te 5s": {"electrons_per_atom": 1.9, "centre_eV": -10.4, "lower_mark_eV": -10.9, "upper_mark_eV": -8.7}, "Te 5p": {"electrons_per_atom": 5.3, "centre_eV": -1.76, "lower_mark_eV": -3.6, "upper_mark_eV": -0.5}}, "shares_within_0.3_eV_of_the_valence_band_top_percent": {"Te 5p": 91, "Sr 4d": 5, "Zn 3d": 1, "the rest": 2}, "shares_within_0.3_eV_of_the_conduction_band_bottom_percent": {"Sr 4d": 24, "Te 5p": 12, "Te 5s": 5, "the rest": 59}, "shares_of_the_highest_filled_state_percent": {"Te 5p": 94, "Sr 4d": 4, "Zn 3d": 1, "the rest": 2}, "shares_of_the_lowest_empty_state_percent": {"Sr 4d": 28, "Te 5p": 10, "Te 5s": 3, "the rest": 58}}, "ground_state": {"method": "r²SCAN+rVV10", "program": "our DFT code", "energy_above_hull_meV_per_atom": 68, "magnetic_order": "none"}, "notes_on_the_results": {"notes": ["The rest of the states lies in shells that aren't named, such as most elements' outer s, or in no orbital, as between the atoms. At the conduction-band bottom it is so large that the named shells are a poor description. Most metals' empty p shells aren't projected on, so their neighbours' counts and shares take in part of that weight.", "The remaining notes are on the crystal's structure and ground state.", "The ground state's band edges weren't searched for again with spin–orbit coupling, so its gap with that may be too wide."]}, "run_times": {"this_property": ["Our DFT code, r²SCAN+rVV10 single point with density of states, 2 runs (24 atoms, 54 k-points, 234-point k-mesh for the density of states): 93 s to 2.2 min each on 16 vCPUs.", "Of these, the runs added for the analysis of the shells (methods run: r²SCAN+rVV10) used 25 vCPU-minutes.", "Of these, the runs added for the analysis of the band edges (methods run: r²SCAN+rVV10) used 36 vCPU-minutes.", "A calculation may also rest on runs that weren't added for it."]}}